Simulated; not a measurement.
{"series": "Ions by the loss of X from Si(vinyl)X2, in the gas", "what_changes": "the ligand X", "about": "These values are gathered from the members' own records, and the series may have further members that aren't given here. A pair of members is compared in the methods that have both. The methods disagree on it if two put it in opposite orders, each by more than any stated margin, and it's otherwise too close to tell if one is within that margin. Signs are counted likewise. A percentage is null where the mean size is within the margin. Agreement between methods doesn't show that they're right.", "quantities": [{"quantity": "the threshold at 0 K of dissociative attachment, with the electron on what is lost, in eV", "methods_and_checks": ["A threshold is the least energy that an electron has to bring for the parts at rest, with no barrier or resonance calculated, and a negative one means that the step gives out energy. Single points in PySCF, in a triple-zeta basis with diffuse functions (quadruple zeta for CCSD(T)), on ωB97X-D3(BJ) structures, with a shared spin–orbit shift and, unless the value is vertical, zero-point energy. A member may never have been made. Each ion has the lowest form that any start reached. Other isomers weren't searched for, and may lie lower. Thresholds of attachment aren't checked against measurements."], "members": [{"member": "e⁻ + SiH2(vinyl) → SiH(vinyl) + H⁻ (X = H)", "ωB97M-V": 1.94, "PBE0-D3(BJ)": 2.33, "r²SCAN-D4": 2.42, "B2GP-PLYP-D3(BJ)": 2.29, "CCSD(T)": 2.08}, {"member": "e⁻ + SiMe2(vinyl) → SiMe(vinyl) + CH3⁻ (X = Me)", "ωB97M-V": 2.47, "PBE0-D3(BJ)": 2.86, "r²SCAN-D4": 2.9, "B2GP-PLYP-D3(BJ)": 2.64, "CCSD(T)": 2.53}, {"member": "e⁻ + Si(vinyl)F2 → Si(vinyl)F + F⁻ (X = F)", "ωB97M-V": 1.53, "PBE0-D3(BJ)": 1.83, "r²SCAN-D4": 2.03, "B2GP-PLYP-D3(BJ)": 1.69, "CCSD(T)": 1.68}, {"member": "e⁻ + Si(vinyl)Cl2 → Si(vinyl)Cl + Cl⁻ (X = Cl)", "ωB97M-V": -0.47, "PBE0-D3(BJ)": -0.12, "r²SCAN-D4": -0.02, "B2GP-PLYP-D3(BJ)": -0.28, "CCSD(T)": -0.35}], "agreement": {"margin": 0.05, "all methods": {"on_each_member's_sign": {"agree": 3, "disagree": 0, "too_close_to_tell": 1}, "on_each_pair's_order": {"agree": 6, "disagree": 0}}, "PBE0-D3(BJ) against ωB97M-V": {"on_each_member's_sign": {"agree": 4, "disagree": 0}, "on_each_pair's_order": {"agree": 6, "disagree": 0}, "mean_difference": 0.357, "mean_absolute_difference_as_percent_of_the_mean_size": 22.3, "mean_absolute_difference_in_changes_between_members_as_percent_of_their_mean_size": 3.4}, "r²SCAN-D4 against ωB97M-V": {"on_each_member's_sign": {"agree": 3, "disagree": 0, "too_close_to_tell": 1}, "on_each_pair's_order": {"agree": 6, "disagree": 0}, "mean_difference": 0.465, "mean_absolute_difference_as_percent_of_the_mean_size": 29.0, "mean_absolute_difference_in_changes_between_members_as_percent_of_their_mean_size": 2.6}, "B2GP-PLYP-D3(BJ) against ωB97M-V": {"on_each_member's_sign": {"agree": 4, "disagree": 0}, "on_each_pair's_order": {"agree": 6, "disagree": 0}, "mean_difference": 0.217, "mean_absolute_difference_as_percent_of_the_mean_size": 13.6, "mean_absolute_difference_in_changes_between_members_as_percent_of_their_mean_size": 6.4}, "CCSD(T) against ωB97M-V": {"on_each_member's_sign": {"agree": 4, "disagree": 0}, "on_each_pair's_order": {"agree": 6, "disagree": 0}, "mean_difference": 0.117, "mean_absolute_difference_as_percent_of_the_mean_size": 7.3, "mean_absolute_difference_in_changes_between_members_as_percent_of_their_mean_size": 3.1}}}, {"quantity": "the threshold at 0 K of dissociative ionisation, in eV", "methods_and_checks": ["A threshold is the least energy that an electron has to bring for the parts at rest, with no barrier or resonance calculated, and a negative one means that the step gives out energy. Single points in PySCF, in a triple-zeta basis with diffuse functions (quadruple zeta for CCSD(T)), on ωB97X-D3(BJ) structures, with a shared spin–orbit shift and, unless the value is vertical, zero-point energy. A member may never have been made. Each ion has the lowest form that any start reached. Other isomers weren't searched for, and may lie lower. The check that follows covers only the members that are marked as within it. On 16 measured thresholds of dissociative ionisation (of halomethanes, three hydrides and three carbonyls), ωB97M-V is off by a mean of 0.25 eV (2.1%), which passes the limit of 3% that was set beforehand, as do its trends."], "members": [{"member": "e⁻ + SiH2(vinyl) → SiH(vinyl)⁺ + H + 2 e⁻ (X = H)", "ωB97M-V": 10.94, "PBE0-D3(BJ)": 10.98, "r²SCAN-D4": 11.08, "B2GP-PLYP-D3(BJ)": 10.89, "CCSD(T)": 11.1}, {"member": "e⁻ + SiMe2(vinyl) → SiMe(vinyl)⁺ + CH3 + 2 e⁻ (X = Me)", "ωB97M-V": 10.24, "PBE0-D3(BJ)": 10.3, "r²SCAN-D4": 10.2, "B2GP-PLYP-D3(BJ)": 10.19, "CCSD(T)": 10.39}, {"member": "e⁻ + Si(vinyl)F2 → Si(vinyl)F⁺ + F + 2 e⁻ (X = F)", "ωB97M-V": 13.62, "PBE0-D3(BJ)": 13.62, "r²SCAN-D4": 13.77, "B2GP-PLYP-D3(BJ)": 13.68, "CCSD(T)": 13.83}, {"member": "e⁻ + Si(vinyl)Cl2 → Si(vinyl)Cl⁺ + Cl + 2 e⁻ (X = Cl)", "ωB97M-V": 11.66, "PBE0-D3(BJ)": 11.75, "r²SCAN-D4": 11.79, "B2GP-PLYP-D3(BJ)": 11.65, "CCSD(T)": 11.76}], "agreement": {"margin": 0.05, "all methods": {"on_each_member's_sign": {"agree": 4, "disagree": 0}, "on_each_pair's_order": {"agree": 6, "disagree": 0}}, "PBE0-D3(BJ) against ωB97M-V": {"on_each_member's_sign": {"agree": 4, "disagree": 0}, "on_each_pair's_order": {"agree": 6, "disagree": 0}, "mean_difference": 0.0475, "mean_absolute_difference_as_percent_of_the_mean_size": 0.4, "mean_absolute_difference_in_changes_between_members_as_percent_of_their_mean_size": 2.7}, "r²SCAN-D4 against ωB97M-V": {"on_each_member's_sign": {"agree": 4, "disagree": 0}, "on_each_pair's_order": {"agree": 6, "disagree": 0}, "mean_difference": 0.095, "mean_absolute_difference_as_percent_of_the_mean_size": 1.0, "mean_absolute_difference_in_changes_between_members_as_percent_of_their_mean_size": 5.3}, "B2GP-PLYP-D3(BJ) against ωB97M-V": {"on_each_member's_sign": {"agree": 4, "disagree": 0}, "on_each_pair's_order": {"agree": 6, "disagree": 0}, "mean_difference": -0.0125, "mean_absolute_difference_as_percent_of_the_mean_size": 0.4, "mean_absolute_difference_in_changes_between_members_as_percent_of_their_mean_size": 3.4}, "CCSD(T) against ωB97M-V": {"on_each_member's_sign": {"agree": 4, "disagree": 0}, "on_each_pair's_order": {"agree": 6, "disagree": 0}, "mean_difference": 0.155, "mean_absolute_difference_as_percent_of_the_mean_size": 1.3, "mean_absolute_difference_in_changes_between_members_as_percent_of_their_mean_size": 3.1}}}, {"quantity": "the threshold at 0 K of dissociative attachment, with the electron on what remains, in eV", "methods_and_checks": ["A threshold is the least energy that an electron has to bring for the parts at rest, with no barrier or resonance calculated, and a negative one means that the step gives out energy. Single points in PySCF, in a triple-zeta basis with diffuse functions (quadruple zeta for CCSD(T)), on ωB97X-D3(BJ) structures, with a shared spin–orbit shift and, unless the value is vertical, zero-point energy. A member may never have been made. Each ion has the lowest form that any start reached. Other isomers weren't searched for, and may lie lower. Thresholds of attachment aren't checked against measurements."], "members": [{"member": "e⁻ + SiH2(vinyl) → SiH(vinyl)⁻ + H (X = H)", "ωB97M-V": 1.81, "PBE0-D3(BJ)": 1.78, "r²SCAN-D4": 1.81, "B2GP-PLYP-D3(BJ)": 1.88, "CCSD(T)": 1.83}, {"member": "e⁻ + SiMe2(vinyl) → SiMe(vinyl)⁻ + CH3 (X = Me)", "ωB97M-V": 1.89, "PBE0-D3(BJ)": 1.92, "r²SCAN-D4": 1.76, "B2GP-PLYP-D3(BJ)": 1.92, "CCSD(T)": 1.86}, {"member": "e⁻ + Si(vinyl)F2 → Si(vinyl)F⁻ + F (X = F)", "ωB97M-V": 4.24, "PBE0-D3(BJ)": 4.16, "r²SCAN-D4": 4.3, "B2GP-PLYP-D3(BJ)": 4.37, "CCSD(T)": 4.33}, {"member": "e⁻ + Si(vinyl)Cl2 → Si(vinyl)Cl⁻ + Cl (X = Cl)", "ωB97M-V": 2.11, "PBE0-D3(BJ)": 2.15, "r²SCAN-D4": 2.18, "B2GP-PLYP-D3(BJ)": 2.17, "CCSD(T)": 2.07}], "agreement": {"margin": 0.05, "all methods": {"on_each_member's_sign": {"agree": 4, "disagree": 0}, "on_each_pair's_order": {"agree": 5, "disagree": 0, "too_close_to_tell": 1}}, "PBE0-D3(BJ) against ωB97M-V": {"on_each_member's_sign": {"agree": 4, "disagree": 0}, "on_each_pair's_order": {"agree": 6, "disagree": 0}, "mean_difference": -0.01, "mean_absolute_difference_as_percent_of_the_mean_size": 1.8, "mean_absolute_difference_in_changes_between_members_as_percent_of_their_mean_size": 5.6}, "r²SCAN-D4 against ωB97M-V": {"on_each_member's_sign": {"agree": 4, "disagree": 0}, "on_each_pair's_order": {"agree": 5, "disagree": 0, "too_close_to_tell": 1}, "mean_difference": 0.0, "mean_absolute_difference_as_percent_of_the_mean_size": 2.6, "mean_absolute_difference_in_changes_between_members_as_percent_of_their_mean_size": 8.8}, "B2GP-PLYP-D3(BJ) against ωB97M-V": {"on_each_member's_sign": {"agree": 4, "disagree": 0}, "on_each_pair's_order": {"agree": 5, "disagree": 0, "too_close_to_tell": 1}, "mean_difference": 0.0725, "mean_absolute_difference_as_percent_of_the_mean_size": 2.9, "mean_absolute_difference_in_changes_between_members_as_percent_of_their_mean_size": 4.1}, "CCSD(T) against ωB97M-V": {"on_each_member's_sign": {"agree": 4, "disagree": 0}, "on_each_pair's_order": {"agree": 5, "disagree": 0, "too_close_to_tell": 1}, "mean_difference": 0.01, "mean_absolute_difference_as_percent_of_the_mean_size": 1.8, "mean_absolute_difference_in_changes_between_members_as_percent_of_their_mean_size": 5.9}}}]}